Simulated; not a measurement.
{"formula": "Ba8Sn2Sb", "space_group": "C2/m", "property": "magnetic moments under pressure", "method": {"name": "r²SCAN, from cells of slightly less and more volume with the shape and atoms relaxed, at 0 K", "program": "dft", "known_error": "In our tests of r²SCAN on three strongly magnetic metals, the net moment's fall with pressure was within 12% of the measured one in two of them, but three times too small in YFe₂, and in 29 crystals whose d ln m/d ln V was 1 or more, another meta-GGA found no magnetic order in half, and typically differed by a factor of two in the rest."}, "notes": ["The values leave out spin–orbit coupling."], "caution": "The crystal's structure or ground state is in some doubt; see the notes after the results.", "structure": {"cell": {"a": 23.554, "b": 5.717, "c": 8.063, "beta": 104.57}, "sites": [["Ba", "4i", 0.093, 0, 0.4382], ["Ba", "4i", 0.165, 0, 0.9905], ["Ba", "4i", 0.2754, 0, 0.6703], ["Ba", "4i", 0.4621, 0, 0.1959], ["Sn", "4i", 0.3187, 0, 0.2687], ["Sb", "2a", 0, 0, 0]], "relaxed_in": "r²SCAN", "starting_structure": "a calculated one from the Alexandria database"}, "values": {"log_moment_slope_with_log_volume": 0.62, "hydrostatic_bulk_modulus_GPa": 16.0}, "ground_state": {"method": "r²SCAN", "program": "dft", "energy_above_hull_meV_per_atom": 60, "magnetic_order": "ferromagnetic", "kind_of_order_is_decided_in_this_method": false}, "notes_on_the_results": {"notes": ["With 2% less and more volume (steps of 0.02 in ln V), and the shape and atoms relaxed, in the same magnetic order, the pressure changes by +0.33 and −0.31 GPa, which is a bulk modulus of 16.0 GPa. Each 1% of volume changes a by 0.50%, b by 0.12% and c by 0.35%, and the angles too.", "The integral of the spin density's size, which is 0.34 μB per atom, changes by −1.28% when squeezed and by +1.19% when stretched, so d ln m/d ln V is 0.62. The net moment changes by −0.061 and +0.055 μB per formula unit.", "The remaining notes are on the crystal's structure and ground state.", "The magnetic order is undecided, since a rougher run with opposed spins, which are slight within the atomic spheres, ended near or below parallel spins and wasn't followed up. DFT often gives a metal weak moments that the real one lacks, so this one's may not be real."]}, "run_times": {"this_property": ["r²SCAN relaxation in a fixed cell, 7 runs (11 atoms, 200 k-points, spin-polarised): from 48 s (3 steps) to 3.2 min (4 steps) on 16 vCPUs, summing to 12 min."]}}